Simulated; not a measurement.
{"title": "Selective deposition: HfCp(NMe₂)₃ [(cyclopentadienyl)tris(dimethylamido)hafnium] on a layer of the inhibitor Hhfac [hexafluoroacetylacetone (enol)] on bare W(110)", "layer": {"each_molecule_binds_by": "Hhfac → C₅HO₂F₆* + ½ H₂", "molecules_in_the_full_cell": 3, "molecules_per_nm2": 2.0, "note": "The layer is taken as given here, whether or not it would form and last at a process's temperature."}, "notation": "A star marks what is bound to the surface, and an inhibitor's group is written as its formula in square brackets.", "series": [{"series": "Selective deposition: HfCp(NMe₂)₃ [(cyclopentadienyl)tris(dimethylamido)hafnium] on a layer of Hhfac [hexafluoroacetylacetone (enol)] on each surface", "what_changes": "the surface"}, {"series": "Selective deposition: each precursor on a layer of Hhfac [hexafluoroacetylacetone (enol)] on bare W(110)", "what_changes": "the precursor"}, {"series": "Selective deposition: HfCp(NMe₂)₃ [(cyclopentadienyl)tris(dimethylamido)hafnium] on a layer of each inhibitor on bare W(110)", "what_changes": "the inhibitor"}], "method": {"slab": "The slab was cut from the bulk crystal, with 4 atomic layers. The lowest 2 are held at the bulk's places. Its pattern was then repeated in a wider cell. Learned potentials proposed the layer's packing. For this record DFT relaxed all but the 42 held atoms of the slab's 126 (W₈₄C₁₅H₃O₆F₁₈), in a periodic cell of 12.94 by 12.94 Å at 118° (1.48 nm²) that is 30 Å high. Those atoms and that height are the full layer's.", "dft": "Plane-wave PAW DFT, with a cutoff of 570 eV (around which the plane waves fade out), a 2×2 mesh of k-points shifted from Γ by 0.5 and 0.5 of a step, Gaussian smearing of 0.2 eV and a dipole correction. Each gas is one molecule in a box, at the same cutoff. Structures were converged on r²SCAN+rVV10's own forces, to 0.05 eV/Å, or at worst 0.1, unless a doubt says otherwise, by our optimiser, in which a learned potential only chooses the next point. Each energy is then a single point with a search for lower electronic states, magnetic ones included. The values in optB88-vdW and rev-vdW-DF2 are such single points on r²SCAN+rVV10's structures, and not those methods' own minima or saddles.", "search": "The structures were proposed by the potential PET-MAD (PET-MAD-S 1.6, learned from r²SCAN without spin), with D3(BJ) added. For binding, the whole precursor was dropped on the layer from up to 32 starts, and the lowest were briefly annealed with the layer. A reaction's own start counts as bound too, unless the potential's way in to it has a hump that would hinder it. A lower start behind such a hump is noted, or listed as a reaction if it binds by over 1.8 eV. Each search's energies count from the lowest, in DFT, of a few forms of the layer alone, among them any lower one that it had itself made. These reactions were searched, unless a note says otherwise: the sort that is fastest on the clean face and up to two others, at the roomiest places that the layer leaves, and the likeliest of a few sorts of attack on the inhibitor. For each, the precursor was lowered into the layer from up to 32 starts, held with its bonds half made, and annealed. The lowest structures were climbed to saddles, or scanned along those bonds. Where the top was low, the precursor was also drawn back out by stages, to look for a higher point on its way in. DFT then converged the best path's top and its products, but didn't follow the path between them. A saddle has a negative curvature in DFT along the reacting bonds, and may have soft unstable motions besides. Where none was reached, the top is a structure that springs held, without the springs' energy, which can lie above or below the true saddle. Where the way in has a top too, the values are for the one whose free energy at 500 K is estimated to be higher, and each rate takes whichever is higher by its own method and temperature. A second learned potential also annealed some of the best structures, and its structure is used where DFT found that clearly lower. A lower pose or path, or another reaction altogether, may exist.", "states": "All of these are r²SCAN+rVV10's, unless a key names another method. An atom's number is its place in the cell, and a bonded neighbour is any atom within about 1.3 times the sum of the covalent radii, which at a saddle can be a mere contact. Energies count from the surface before the step, with any arriving gas far away. The dipole is the whole cell's, and is positive where its positive end is on top. The room above a site is the mean distance to the inhibitors' nearest heavy atom from points 1.5, 3 and 4.5 Å above it, each counted up to 6 Å. Positions are those of the precursor and the atoms that hold it, with the vacuum along +z.", "rates": "Rates are by transition-state theory, from each named method's energies on r²SCAN+rVV10's structures, with a value for each temperature. The spread is the range of the methods' logarithms. rev-vdW-DF2 and optB88-vdW are close kin, so their agreement shows little. Gases are ideal, with their translation, rigid rotation, symmetry number and spin. Estimated vibrations come from a rule of ours, which turns a gas's rigid motions into soft vibrations and is fitted to calculated ones, so their prefactors are only typical ones. On 919 calculated states, most of them outside that fit, it misses the free energy's thermal part by 12% on average (about 13-fold in a rate at 280 °C), and by far more with bulky ligands, so it's shifted to match a like calculated state where there is one. For a bulky precursor that is bonded or reacting on an insulator's layer, that shift instead comes from fits of ours to how tightly its structure is held, made on about 4,000 calculated states. With each face left out in turn, they miss those states' thermal part by 5% on average (about threefold in a rate at 250 °C). They're less sure in the most crowded states, and at a top that is no saddle. On a conductor's layer the same fits are used, and are less sure, since they were made on insulators. They're corrected there by half of their mean miss on the clean face, for that precursor or else for others. Every site is taken to cover 0.2 nm², to match the calculated one, to ignore its neighbours and to trap each molecule that strikes it while it's empty. Desorption follows from that by detailed balance. “At once” marks a constant over kT/h, about 10¹³ s⁻¹, where this theory fails and no spread is given. A reaction's rate is how fast an unreacted site is converted for good, if that were its only reaction. A product can fall back until its by-product leaves, or until a further step uses it up, which is assumed to take a second. Only the time that a site spends unreacted is counted, so a rate can exceed that step's. An H atom that splits off an arriving molecule on a metal is assumed not to return. The rate includes the wait for a molecule, so it can't exceed the collisions, and methods that all reach that limit may still differ on the barrier. Tunnelling, other conformers and a weakly bound molecule's free gliding are left out, so the spread isn't the whole error. These are single steps on an ideal face, and not rates of growth."}, "known_errors": ["This method's transition states missed our check against measurements: r²SCAN+rVV10 put 18 of 19, mostly of small molecules on silicon and metals, lower against the gas than experiments do, and was off by 0.38 eV on average (76% of their mean size, or 3.7 decades in a rate at 250 °C), and rev-vdW-DF2 by 0.30 eV (59%). A second check judged r²SCAN+rVV10's mean errors by pass marks that we fixed beforehand. Its measurements are mostly of small molecules, and its desorptions mostly of weakly bound ones, near 200 K. The 55 free-energy barriers to desorption from metals were 22% off, mostly too high, which passes, but is no better than guessing one value for all (rev-vdW-DF2 was 30% off, mostly too low, and misses). Without Au and Ag r²SCAN+rVV10's error is 32%, which would miss. The 31 on bare oxides and graphite were 18% off, which passes (rev-vdW-DF2 was 29% off, and misses). The 20 prefactors of desorption were 1.5 decades off, mostly too high, which only just passes, but is no better than guessing one value for all. The 16 free-energy barriers to a first reaction on metals were 26% off, mostly too low, which misses (rev-vdW-DF2 was 26% off, mostly too low, and misses). The 14 free-energy barriers to a layer's decomposition on metals were 51% off, mostly too high, which misses, and is no better than guessing one value for all (rev-vdW-DF2 was 50% off, and misses). The worst was four times too high, in a perfect layer that left its fragments no free site, and 3 more layers gave no value. The 10 chances that a precursor reacts at a collision were 4.2 decades off, too high in 8, which misses, and is no better than guessing one value for all (rev-vdW-DF2 was 4.0 decades off, too high in 8, and misses). About half of those references are our estimates from the dose that saturates a face, whereas the calculation is for its best site. The 12 chances that H₂ or CH₄ reacts at a collision with a metal were 1.6 decades off, too high in 12, which passes (rev-vdW-DF2 was 1.0 decades off, too high in 10, and passes). The 43 full layers' densities were 27% off, which misses. On metals the outcome was right for 42 of 43 molecules that react on heating, and 18 of 27 that leave whole, which misses. Another 5 of its slowest cases hadn't ended. No rate was checked for a precursor of Mo, Ru or Hf, on a native oxide, or for any precursor on a layer.", "The layer is one packing in a small periodic cell, on an ideal slab, and a missing molecule repeats in every cell. A real layer has a range of gaps, and boundaries and dirt, and can spread aside to make room. A co-reactant can also change it, as by hydrolysing a silane's remaining ligands. So these numbers don't say whether a real film grows. No barrier in a layer has been checked against a measurement.", "Forty cases on layers were searched again, from another seed and with twice the effort. In r²SCAN+rVV10, 76 bound states moved by 0.06 eV on average (5% of the binding), and three were lower by 0.2 to 0.9 eV. 126 reactions' tops moved by 0.15 eV (13% of their mean distance from the gas's level): 12 were lower by 0.2 to 1.3 eV, and 14 higher by 0.2 to 1.0. So the fastest rate at 250 °C moved over a hundredfold on 17 of 75 faces. Both searches share their potentials and their rules for sites, and can miss the same path.", "Outside the rates, energies are electronic ones, extrapolated to no smearing, with no zero-point, thermal or entropy terms and no spin–orbit coupling. They hold for this slab and coverage, and the slab's size wasn't varied for this case.", "These are calculated steps on ideal slabs, and no forecast of whether or where a film grows, even where the methods agree. A rule that we built on such steps called 22 of 50 published cases of selective deposition rightly (44%), where always saying “no selectivity” gets 25."], "on_the_full_layer": {"the_layer_alone": {"room_above_the_roomiest_site_Å": 3.0, "work_function_eV": 5.25, "dipole_e_Å": -0.16}, "binding": {"value": {"quantity": "adsorption energy of the whole precursor, which is negative where it binds", "eV": {"r²SCAN+rVV10": -1.06, "optB88-vdW": -1.17, "rev-vdW-DF2": -0.82}, "agreement": "The slab's 3 methods with dispersion agree on the sign, and span 0.35 eV, or 33% of r²SCAN+rVV10's value."}, "held_by": "no bond or hydrogen bond, going by distances", "shortest_distances_Å": {"its H to the face's W": 2.4}, "height_of_its_Hf_above_the_undisturbed_layer's_highest_heavy_atom_Å": 2.0, "bader_charge_of_the_bound_molecule_e": 0.25}, "reactions": [{"sort": "scission of one of its C–H bonds", "equation": "HfCp(NMe₂)₃ → C₁₁H₂₂HfN₃* + H*, by C–H scission", "outcome": "DFT converged a saddle, which in the learned potential leads from the whole precursor to the products. On the way in between the inhibitors, the potential found no hump that lay above both its own top of the reaction and a level 1.1 eV under the gas.", "doubts": ["Some of these results are doubtful; see the notes after them."], "values": [{"quantity": "energy of the saddle, from the layer and the gas apart", "eV": {"r²SCAN+rVV10": -0.56, "optB88-vdW": -0.57, "rev-vdW-DF2": -0.27}, "agreement": "The slab's 3 methods with dispersion agree on the sign, and span 0.30 eV, or 54% of r²SCAN+rVV10's value."}, {"quantity": "barrier, from the bound precursor to the saddle", "eV": {"r²SCAN+rVV10": 0.5, "optB88-vdW": 0.61, "rev-vdW-DF2": 0.55}, "agreement": "The slab's 3 methods with dispersion span 0.11 eV, or 22% of r²SCAN+rVV10's value."}, {"quantity": "that top less the same reaction's on the clean face, each from its own reactants apart, in its own cell and at its own best site, which needn't be the same one", "eV": {"r²SCAN+rVV10": 3.39, "optB88-vdW": 2.41, "rev-vdW-DF2": 3.07}, "agreement": "The slab's 3 methods with dispersion agree on the sign, and span 0.98 eV, or 29% of r²SCAN+rVV10's value."}, {"quantity": "reaction energy with all the products on the surface, from the layer and the gas apart", "eV": {"r²SCAN+rVV10": -1.54, "optB88-vdW": -1.66, "rev-vdW-DF2": -1.33}, "agreement": "The slab's 3 methods with dispersion agree on the sign, and span 0.33 eV, or 21% of r²SCAN+rVV10's value."}], "states": [{"state": "the reaction's top", "energy_eV": -0.56, "lengths_Å": {"C149–H155": 1.6, "H155–W67": 1.86, "C149–W67": 2.5}, "height_of_its_Hf_above_the_undisturbed_layer's_highest_heavy_atom_Å": 1.4, "bonded_neighbours_Å": {"W67": "H155 1.86, H153 1.97, C149 2.50, 10 W at 2.68 to 3.21", "C149": "H154 1.08, H153 1.16, N148 1.33, W67 2.50", "H155": "W67 1.86"}, "bader_charges_e": {"W67": 0.22, "C149": 0.53, "H155": -0.22}, "work_function_eV": 3.84, "dipole_e_Å": 1.0}, {"state": "the products on the surface", "energy_eV": -1.54, "lengths_Å": {"C149–H155": 3.21, "H155–W67": 1.88, "C149–W67": 3.65}, "height_of_its_Hf_above_the_undisturbed_layer's_highest_heavy_atom_Å": 2.2, "bonded_neighbours_Å": {"W67": "H155 1.88, 10 W at 2.64 to 3.16", "C149": "H154 1.09, H153 1.09, N148 1.28", "H155": "W67 1.88, W68 2.03, W72 2.05"}, "bader_charges_e": {"W67": 0.15, "C149": 0.76, "H155": -0.48}, "work_function_eV": 3.26, "dipole_e_Å": 1.47}], "positions_Å": {"the reaction's top": "W67 -0.71 10.92 12.77; Hf127 -1.01 10.77 18.45; C128 -3.34 10.63 19.29; C129 -3.17 9.54 18.41; C130 -2.27 8.62 19.00; C131 -1.86 9.16 20.24; C132 -2.51 10.40 20.42; H133 -3.95 11.50 19.13; H134 -3.67 9.42 17.45; H135 -1.96 7.68 18.58; H136 -1.17 8.71 20.93; H137 -2.39 11.07 21.26; C138 -2.09 13.34 17.64; N139 -1.05 12.78 18.50; C140 -0.45 13.78 19.35; H141 -2.85 13.89 18.22; H142 -1.66 14.03 16.90; H143 -2.62 12.55 17.09; H144 0.27 13.33 20.03; H145 0.06 14.55 18.76; H146 -1.22 14.29 19.95; C147 -0.78 8.77 16.05; N148 -0.88 10.21 16.30; C149 -1.05 10.99 15.24; H150 -1.77 8.32 16.02; H151 -0.29 8.60 15.08; H152 -0.19 8.29 16.83; H153 -1.67 10.46 14.43; H154 -1.32 12.02 15.43; H155 0.22 11.32 14.33; C156 1.30 8.93 19.71; N157 0.78 10.16 19.15; C158 1.83 11.18 19.12; H159 1.58 9.04 20.76; H160 0.56 8.13 19.63; H161 2.19 8.61 19.16; H162 2.12 11.48 20.14; H163 1.51 12.07 18.58; H164 2.73 10.80 18.62"}, "notes_on_the_results": {"doubts": ["Its product has a HfC₁₁H₂₂N₃ with no bond to the face or the layer. Whether that would stay wasn't calculated."]}}], "not_searched": ["No further reaction was searched, since in the learned potential the precursor reacts freely with the face itself."], "rates": {"celsius": [150, 250, 350], "gas_pressure_Pa": 10, "log10_collisions_with_a_site_per_second": [4.1, 4.1, 4.0], "the_whole_molecule": {"vibrations": "estimated", "entropy_of_adsorption_J_per_mol_K_at_250_C_and_1_bar": -215, "desorption": {"log10_prefactor_per_second_at_250_C": 19.1, "arrhenius_activation_energy_eV_at_250_C": {"r²SCAN+rVV10": 0.95, "rev-vdW-DF2": 0.71, "optB88-vdW": 1.06}, "log10_rate_constant_per_second": {"r²SCAN+rVV10": [7.8, 10.0, 11.4], "rev-vdW-DF2": [10.7, 12.3, "at once"], "optB88-vdW": [6.5, 8.9, 10.5], "spread": [4.2, 3.4, null]}}, "log10_share_of_sites_taken_if_it_did_not_react": {"r²SCAN+rVV10": [-3.7, -5.9, -7.4], "rev-vdW-DF2": [-6.6, -8.2, -9.4], "optB88-vdW": [-2.4, -4.8, -6.5], "spread": [4.2, 3.4, 2.9]}}, "reactions": [{"equation": "HfCp(NMe₂)₃ → C₁₁H₂₂HfN₃* + H*, by C–H scission", "note": "By r²SCAN+rVV10 at 250 °C its H could return within a second, so its rate holds only if that H is carried off.", "vibrations": "estimated", "over_its_transition_state_from_the_bound_molecule": {"log10_prefactor_per_second_at_250_C": 11.5, "arrhenius_activation_energy_eV_at_250_C": {"r²SCAN+rVV10": 0.3, "rev-vdW-DF2": 0.36, "optB88-vdW": 0.41}, "log10_rate_constant_per_second": {"r²SCAN+rVV10": [7.9, 8.5, 9.0], "rev-vdW-DF2": [7.2, 8.0, 8.6], "optB88-vdW": [6.6, 7.5, 8.2], "spread": [1.3, 1.0, 0.8]}}, "log10_reverse_rate_constant_per_second": {"r²SCAN+rVV10": [-0.2, 2.1, 3.6], "rev-vdW-DF2": [-1.3, 1.2, 2.9], "optB88-vdW": [-1.6, 0.9, 2.7], "spread": [1.4, 1.2, 0.9]}, "log10_chance_that_a_colliding_molecule_reacts_before_it_leaves": {"r²SCAN+rVV10": [-0.3, -1.4, -2.4], "rev-vdW-DF2": [-3.5, -4.3, -4.8], "optB88-vdW": [-0.2, -1.4, -2.4], "spread": [3.3, 2.9, 2.4]}, "log10_rate_per_site_per_second": {"r²SCAN+rVV10": [3.9, 2.6, 1.6], "rev-vdW-DF2": [0.7, -0.2, -0.8], "optB88-vdW": [3.9, 2.7, 1.7], "spread": [3.2, 2.9, 2.5]}}]}}, "on_the_layer_with_one_molecule_missing": {"the_layer_alone": {"room_above_the_roomiest_site_Å": 3.3, "work_function_eV": 5.17, "dipole_e_Å": -0.11}, "binding": {"value": {"quantity": "adsorption energy of the whole precursor, which is negative where it binds", "eV": {"r²SCAN+rVV10": -2.76, "optB88-vdW": -2.39, "rev-vdW-DF2": -2.33}, "agreement": "The slab's 3 methods with dispersion agree on the sign, and span 0.43 eV, or 16% of r²SCAN+rVV10's value."}, "held_by": "bonding of its C to the face's W", "shortest_distances_Å": {"its C to the face's W": 2.13}, "height_of_its_Hf_above_the_undisturbed_layer's_highest_heavy_atom_Å": 0.0, "bader_charge_of_the_bound_molecule_e": -0.84}, "reactions": [{"sort": "scission of one of its C–H bonds", "equation": "HfCp(NMe₂)₃ → C₁₁H₂₂HfN₃* + H*, by C–H scission", "outcome": "DFT converged a saddle. On the way in between the inhibitors, the potential found no hump that lay above both its own top of the reaction and a level 1.1 eV under the gas.", "doubts": ["Some of these results are doubtful; see the notes after them."], "values": [{"quantity": "energy of the saddle, from the layer and the gas apart", "eV": {"r²SCAN+rVV10": -1.68, "optB88-vdW": -1.23, "rev-vdW-DF2": -1.23}, "agreement": "The slab's 3 methods with dispersion agree on the sign, and span 0.45 eV, or 27% of r²SCAN+rVV10's value."}, {"quantity": "barrier, from the bound precursor to the saddle", "eV": {"r²SCAN+rVV10": 1.08, "optB88-vdW": 1.16, "rev-vdW-DF2": 1.1}, "agreement": "The slab's 3 methods with dispersion span 0.08 eV, or 7% of r²SCAN+rVV10's value."}, {"quantity": "that top less the same reaction's on the clean face, each from its own reactants apart, in its own cell and at its own best site, which needn't be the same one", "eV": {"r²SCAN+rVV10": 2.27, "optB88-vdW": 1.74, "rev-vdW-DF2": 2.1}, "agreement": "The slab's 3 methods with dispersion agree on the sign, and span 0.53 eV, or 23% of r²SCAN+rVV10's value."}, {"quantity": "reaction energy with all the products on the surface, from the layer and the gas apart", "eV": {"r²SCAN+rVV10": -3.11, "optB88-vdW": -2.54, "rev-vdW-DF2": -2.48}, "agreement": "The slab's 3 methods with dispersion agree on the sign, and span 0.63 eV, or 20% of r²SCAN+rVV10's value."}], "states": [{"state": "the reaction's top", "energy_eV": -1.68, "lengths_Å": {"C114–H119": 1.56, "H119–W77": 1.82, "C114–W77": 2.22}, "height_of_its_Hf_above_the_undisturbed_layer's_highest_heavy_atom_Å": -0.1, "bonded_neighbours_Å": {"W77": "H119 1.82, C114 2.22, 10 W at 2.67 to 3.18", "C114": "C118 1.51, C115 1.57, W77 2.22, W73 2.28, W76 2.57, Hf113 2.59", "H119": "W77 1.82"}, "bader_charges_e": {"W77": 0.28, "C114": -0.58, "H119": -0.09}, "work_function_eV": 4.25, "dipole_e_Å": 0.66}, {"state": "the products on the surface", "energy_eV": -3.11, "lengths_Å": {"C114–H119": 2.83, "H119–W77": 1.87, "C114–W77": 2.3}, "height_of_its_Hf_above_the_undisturbed_layer's_highest_heavy_atom_Å": -0.4, "bonded_neighbours_Å": {"W77": "H119 1.87, C114 2.30, 10 W at 2.69 to 3.22", "C114": "C118 1.52, C115 1.56, W77 2.30, W73 2.32, W76 2.48, Hf113 2.36", "H119": "W77 1.87, W78 1.88"}, "bader_charges_e": {"W77": 0.45, "C114": -0.82, "H119": -0.44}, "work_function_eV": 4.22, "dipole_e_Å": 0.68}], "positions_Å": {"the reaction's top": "W72 7.75 0.54 12.87; W73 7.44 3.33 12.63; W76 10.22 1.64 12.63; W77 10.04 4.39 12.70; Hf113 8.73 2.91 16.84; C114 9.01 3.20 14.27; C115 9.12 1.68 14.62; C116 7.71 1.18 14.93; C117 6.82 2.37 14.70; C118 7.63 3.60 14.73; H119 9.74 4.56 14.49; H120 9.94 1.25 15.20; H121 7.53 0.50 15.76; H122 5.81 2.35 15.13; H123 7.37 4.56 15.17; C124 10.28 5.55 17.64; N125 10.23 4.22 17.06; C126 11.51 3.82 16.51; H127 9.32 5.82 18.06; H128 11.04 5.60 18.44; H129 10.55 6.30 16.88; H130 11.84 4.50 15.71; H131 12.29 3.80 17.28; H132 11.46 2.82 16.08; C133 8.22 0.58 18.70; N134 9.24 1.45 18.15; C135 10.52 1.21 18.79; H136 8.50 -0.48 18.60; H137 8.07 0.78 19.77; H138 7.26 0.72 18.20; H139 10.45 1.36 19.88; H140 10.87 0.18 18.61; H141 11.28 1.89 18.41; C142 5.94 4.37 17.46; N143 7.20 3.76 17.85; C144 7.34 3.82 19.30; H145 5.78 4.36 16.39; H146 5.10 3.85 17.93; H147 5.89 5.42 17.79; H148 7.31 4.86 19.65; H149 8.29 3.38 19.62; H150 6.52 3.28 19.80"}, "notes_on_the_results": {"doubts": ["Its saddle wasn't followed down to the reactants and the products."]}}], "not_searched": ["No further reaction was searched, since in the learned potential the precursor reacts freely with the face itself."], "rates": {"celsius": [150, 250, 350], "gas_pressure_Pa": 10, "log10_collisions_with_a_site_per_second": [4.1, 4.1, 4.0], "the_whole_molecule": {"vibrations": "estimated", "entropy_of_adsorption_J_per_mol_K_at_250_C_and_1_bar": -255, "desorption": {"log10_prefactor_per_second_at_250_C": 21.2, "arrhenius_activation_energy_eV_at_250_C": {"r²SCAN+rVV10": 2.79, "rev-vdW-DF2": 2.36, "optB88-vdW": 2.42}, "log10_rate_constant_per_second": {"r²SCAN+rVV10": [-12.0, -5.7, -1.4], "rev-vdW-DF2": [-6.9, -1.5, 2.1], "optB88-vdW": [-7.7, -2.1, 1.6], "spread": [5.1, 4.2, 3.5]}}, "log10_share_of_sites_taken_if_it_did_not_react": {"r²SCAN+rVV10": [0.0, 0.0, 0.0], "rev-vdW-DF2": [0.0, 0.0, 0.0], "optB88-vdW": [0.0, 0.0, 0.0], "spread": [0.0, 0.0, 0.0]}}, "reactions": [{"equation": "HfCp(NMe₂)₃ → C₁₁H₂₂HfN₃* + H*, by C–H scission", "vibrations": "estimated", "over_its_transition_state_from_the_bound_molecule": {"log10_prefactor_per_second_at_250_C": 13.2, "arrhenius_activation_energy_eV_at_250_C": {"r²SCAN+rVV10": 1.03, "rev-vdW-DF2": 1.05, "optB88-vdW": 1.11}, "log10_rate_constant_per_second": {"r²SCAN+rVV10": [1.0, 3.3, 4.9], "rev-vdW-DF2": [0.7, 3.1, 4.7], "optB88-vdW": [0.0, 2.5, 4.3], "spread": [1.0, 0.8, 0.6]}}, "log10_reverse_rate_constant_per_second": {"r²SCAN+rVV10": [-4.5, -1.2, 1.1], "rev-vdW-DF2": [-2.5, 0.5, 2.5], "optB88-vdW": [-3.0, 0.0, 2.1], "spread": [2.0, 1.7, 1.4]}, "log10_chance_that_a_colliding_molecule_reacts_before_it_leaves": {"r²SCAN+rVV10": [0.0, 0.0, 0.0], "rev-vdW-DF2": [0.0, 0.0, 0.0], "optB88-vdW": [0.0, 0.0, 0.0], "spread": [0.0, 0.0, 0.0]}, "log10_rate_per_site_per_second": {"r²SCAN+rVV10": [1.0, 3.2, 4.0], "rev-vdW-DF2": [0.7, 3.1, 4.0], "optB88-vdW": [0.0, 2.5, 3.8], "spread": [1.0, 0.7, 0.2]}}]}}, "run_times": ["annealing of the layer with the learned potential PET-MAD and D3(BJ), 2 runs (112 to 126 atoms): 235 to 292 s each on 16 vCPUs (AMD EPYC, Intel Xeon).", "search for the precursor's poses on the layer with the learned potential PET-MAD and D3(BJ), 2 runs (150 to 164 atoms): 775 to 878 s each on 16 vCPUs (AMD EPYC).", "search for the precursor's reaction in the layer with the learned potential PET-MAD and D3(BJ), 2 runs (150 to 164 atoms): 1,992 to 2,101 s each on 16 vCPUs (AMD EPYC).", "r²SCAN+rVV10 relaxation of a molecule in the DFT code, with the learned potential PET-MAD choosing the steps (38 atoms): 128 s on 16 vCPUs (Intel Xeon).", "r²SCAN+rVV10 single point of a molecule in the DFT code, with a search for lower electronic states (38 atoms): 84 s on 16 vCPUs (AMD EPYC).", "r²SCAN+rVV10 relaxation, with the learned potential PET-MAD choosing the steps, 11 runs (112 to 164 atoms): 72 to 864 s each on 16 vCPUs (AMD EPYC, Intel Xeon).", "anneals by molecular dynamics, and relaxations with a learned potential, and not DFT, 5 runs (150 to 164 atoms): 132 to 162 s each on one shared H100.", "r²SCAN+rVV10 single point, with a search for lower electronic states, 8 runs (112 to 164 atoms): 1,134 to 5,502 s each on 16 vCPUs (AMD EPYC, Intel Xeon).", "r²SCAN+rVV10 search for a saddle in the DFT code, with the learned potential PET-MAD choosing the steps, 4 runs (150 to 164 atoms): 481 to 806 s each on 16 vCPUs (AMD EPYC, Intel Xeon).", "rev-vdW-DF2 single point, with a search for lower electronic states, 8 runs (112 to 164 atoms): 612 to 2,454 s each on 16 vCPUs (AMD EPYC, Intel Xeon).", "a run of the DFT code that needed more memory (126 atoms): 643 s on 16 vCPUs (AMD EPYC).", "optB88-vdW single point, with a search for lower electronic states (126 atoms): 2,281 s on 32 vCPUs (Intel Xeon).", "rev-vdW-DF2 single point of a molecule in the DFT code, with a search for lower electronic states (38 atoms): 29 s on 16 vCPUs (AMD EPYC).", "optB88-vdW single point of a molecule in the DFT code, with a search for lower electronic states (38 atoms): 33 s on 16 vCPUs (AMD EPYC).", "optB88-vdW single point, with a search for lower electronic states, 7 runs (112 to 164 atoms): 573 to 1,140 s each on 16 vCPUs (AMD EPYC, Intel Xeon)."]}